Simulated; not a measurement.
{"formula": "Cr2O3", "space_group": "R-3c", "property": "the formation energy and the cohesive energy", "method": {"name": "the RPA on formation and cohesion, starting from the crystal as relaxed in r²SCAN+U (U = 1 eV on Cr)", "program": "VASP 6.6.1", "as_run": ["VASP calculated the energy by the RPA, with exact exchange, on r²SCAN's orbitals, for the structure that r²SCAN+U relaxed, and moved no atom."], "by_quantity": ["formation energy: RPA; from antiferromagnetic bcc Cr and O₂ molecules", "cohesive energy: RPA"], "in_general": "Exact exchange plus correlation in the random-phase approximation (RPA), on r²SCAN's orbitals, for the relaxed crystal, its elements and most free atoms, without vibrations. It takes metals and magnets. In our tests it missed 41 measured formation enthalpies by 0.05 eV per atom on average, and r²SCAN by 0.07. Twelve light insulators' cohesive energies were 0.1 to 0.4 eV per atom below the measurements in Goldzak et al. (2022). VASP gives the exchange and correlation energies. In a second check, our DFT code repeats them for the crystal and most elements, but no free atom. Our own scripts combine and extrapolate runs with several cutoffs, k-meshes, boxes and frozen cores.", "caveats": ["In our tests on six magnetic compounds with O, S or F and no f element, VASP's RPA missed the measured formation enthalpies by 0.05 eV per atom on average (r²SCAN by 0.08), and bound NiO 0.12 too weakly.", "The error is judged from the changes with the k-mesh and from tests against a second program. The cohesive energy's error also has an allowance for the free atoms, which is largest, and partly a guess, for an open d shell. Both errors leave out the RPA's own error.", "The RPA's orbitals, r²SCAN's and not PBEsol's, were chosen here partly because they matched measured energies and volumes slightly better, in tests that may have included this crystal."]}, "notes": ["VASP calculated the energy by the RPA, with exact exchange, on r²SCAN's orbitals, for the structure that r²SCAN+U relaxed, and moved no atom.", "In our tests on six magnetic compounds with O, S or F and no f element, VASP's RPA missed the measured formation enthalpies by 0.05 eV per atom on average (r²SCAN by 0.08), and bound NiO 0.12 too weakly. Our DFT code's RPA bound NiO and MnO 0.03 and 0.09 more weakly than VASP's did, so a formation energy's error allows 0.03 eV for each μB.", "The error is judged from the changes with the k-mesh and from tests against a second program. The cohesive energy's error also has an allowance for the free atoms, which is largest, and partly a guess, for an open d shell. Both errors leave out the RPA's own error. The calculations went as far as 54 k-points for Cr₂O₃."], "values": {"formation_energy_by_the_RPA_in_eV_per_atom": "-2.29 (from antiferromagnetic bcc Cr and O₂ molecules)", "cohesive_energy_by_the_RPA_in_eV_per_atom": 5.22}, "structure": {"cell": {"a": 4.966, "c": 13.635}, "sites": [["Cr", "12c", 0, 0, 0.1525], ["O", "18e", 0.3057, 0, 0.25]], "relaxed_in": "r²SCAN+U (U = 1 eV on Cr)", "starting_structure": "a measured one from the Crystallography Open Database"}, "notes_on_the_results": {"notes": ["Formation energy by the RPA: −2.29 ± 0.05 eV per atom, from antiferromagnetic bcc Cr (space group Im-3m) and O₂ molecules, whose energies were found beforehand. r²SCAN makes the moments of metallic Cr too large, so the magnetic part of its energy is the RPA's on PBEsol's orbitals, which in VASP lowers the metal's energy by 0.10 eV for each Cr atom. Solid Cr is as PBE relaxed it.", "r²SCAN+U itself gives a formation energy of −2.375 eV per atom, from Cr's fitted energy and O₂'s fitted energy.", "Cohesive energy by the RPA: 5.22 ± 0.07 eV per atom, from free atoms, without zero-point motion. For comparison, it gives 3.62 for antiferromagnetic bcc Cr and 2.46 for O₂ molecules, in eV per atom.", "On the same structure as the RPA, exact exchange alone gives 2.3 eV per atom.", "Cr₂O₃ was run with spin, in the magnetic order that it was relaxed in, and r²SCAN's orbitals give it up to 2.6 μB on an atom."], "on_the_method": {"uncertainty_of_the_calculation": {"formation energy": "0.05 eV per atom", "cohesive energy": "0.07 eV per atom"}}}, "run_times": {"this_calculation": ["Choice of k-meshes: 1 s on 4 vCPUs (AMD EPYC).", "VASP, r²SCAN ground state, 2 runs (10 atoms, spin-polarised): 25 s (2×2×2 k-mesh) and 2.3 min (6×6×6 k-mesh) on 16 vCPUs.", "VASP, RPA@r²SCAN total energy with its ground state (10 atoms, 2×2×2 k-mesh, 540 eV cutoff, all bands, 360 eV response cutoff, spin-polarised): 35 min on 32 vCPUs (AMD EPYC).", "VASP, RPA@r²SCAN total energy at reduced cutoffs with its ground state (10 atoms, 2×2×2 k-mesh, 400 eV cutoff, bands to 220 eV, 150 eV response cutoff, spin-polarised): 3.6 min on 16 vCPUs (AMD EPYC).", "VASP, RPA@r²SCAN total energy at reduced cutoffs with its ground state, 2 runs (10 atoms, 400 eV cutoff, bands to 220 eV, 150 eV response cutoff, spin-polarised): 12 min (3×3×3 k-mesh) and 36 min (54 k-points) on 32 vCPUs (AMD EPYC).", "Together these used 46 vCPU-hours."]}}